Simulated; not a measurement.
{"step": "Hacac* → acac* + H*", "abbreviations": {"Hacac": "acetylacetone (enol), C5H8O2", "acac": "acetylacetonate, C5H7O2"}, "face": "CoAl(110)", "about": "Part of a network of reactions for the thermal atomic layer deposition of CoAl on itself. The slab was cut from the crystal at rev-vdW-DF2's lattice (a = 2.839 Å), and is 6.2 Å thick, with its lowest 50% of atoms held and Al and Co outermost. It's the face that NiAl and RhAl have lowest in rev-vdW-DF2, and its surface energy is 5% above that of CoAl's own lowest, (210), at the middle of the film's range of chemical potentials. In rev-vdW-DF2's tests of this slab with Cl, CO and an adatom, a finer k-mesh than the energies' moved an energy of adsorption by up to 0.02 eV (0.8%), a wider cell (where the site was the same) by 0.006 eV (0.3%), and more held layers by 0.04 eV (1.9%), where the percentages are of those energies' mean size. The clean slab has no moment in rev-vdW-DF2, but r²SCAN+rVV10 has a magnetic state that is 41 meV an atom lower, which isn't used.", "method": "Plane-wave PAW DFT in our DFT code. rev-vdW-DF2 made the structures and vibrations, from starts that learned potentials proposed, and r²SCAN+rVV10, optB88-vdW and RPBE are single points on those structures. optB88-vdW is close kin to rev-vdW-DF2, so their agreement shows little, and RPBE has no dispersion, so it binds large fragments too weakly. A star marks what is adsorbed. Each fragment is alone in its cell on a clean face, where a film that grows is crowded and rough. Energies are electronic, with no zero-point energy unless they say so. The slab is Al32Co32, with its lowest 32 atoms held, in a cell of 0.91 nm² by 22.5 Å, with a dipole correction. Its k-mesh is 2×2 shifted for structures and 3×3 shifted for energies, which are extrapolated from a Gaussian smearing of 0.2 eV. Each energy had a search for lower electronic states. rev-vdW-DF2's also tested for a magnet, and the other methods have spin only where it found one. Wavenumbers are with the slab held still, so by the reduced mass the stretch of a bond to one of its atoms is too low, by up to about half where that atom is much the lighter. Reactants and products are each at their lowest found, and apart, from runs that aren't among those timed here. Free molecules and solids were relaxed in rev-vdW-DF2 too, in cells and meshes of their own, and each method has one cutoff for them and the slab. Atoms count as bonded within 1.22 times the sum of their covalent radii plus 0.1 Å, and hollows of different stacking aren't told apart.", "search": "The learned potential PET-MAD began 18 scans and 40 guesses with the bonds half made, and refined the lowest, which it also tried at 24 other places. Another learned potential climbed from 32 copies of the lowest tops. DFT tried 2 of the lowest paths, and a lower one may exist. Moves between sites and conformers are taken to be faster than the step. One calculator jumped between all these structures, which is the likely cause of any warning on its trajectory's energy.", "known_errors": ["Against 15 barriers of small molecules on Ru, Rh, Ir and NiAl, derived from measurements (three are those of functionals that match molecular beams, one of them RPBE), the mean absolute error was 0.41 eV (46% of the mean size) in rev-vdW-DF2, 0.50 (55%) in r²SCAN+rVV10, 0.35 (39%) in optB88-vdW and 0.16 (18%) in RPBE. On average rev-vdW-DF2 put the 7 from the gas 0.56 eV (77%) too low, the 5 splittings on the surface 0.29 eV (31%) too low and the 3 recombinations 0.28 eV (22%) too high. In rev-vdW-DF2, 29 differences between them of over 0.2 eV (0.87 on average) were 58% off, and 86% had the right sign. So rev-vdW-DF2 missed our pass mark (0.2 eV and 25%, with differences under 50% off and 85% right in sign). RPBE met it. Trends between faces are barely tested. No measured case had a halogen, a precursor or a large ligand, or was on Mo or a silicide.", "A random 162 steps were searched again on PET-MAD alone, about three times as hard and from another seed. In rev-vdW-DF2 its top was over 0.1 eV lower (about 14% of a typical barrier) in 24, and that much higher in 11. Only 10 of the lower ones were converged saddles that lead to the products, and those were at most 0.5 eV lower.", "As a test of the program alone, VASP made r²SCAN+rVV10 single points on the same structures for 1099 steps of smaller fragments without spin. Its barriers differed from our DFT code's by a mean 0.004 eV (0.6% of their mean size), and by at most 0.03."], "outcome": "The top is a saddle that was converged on DFT's forces, with a negative curvature along its mode. DFT relaxations from its two sides gave the structures before and after it. Those could stop at 0.05 eV/Å, so either may be a shelf and no true minimum.", "top_above_the_reactants_eV": {"rev-vdW-DF2": 0.23, "r²SCAN+rVV10": 0.25, "optB88-vdW": 0.25, "RPBE": 0.28, "range": "0.05 eV, 20% of their mean size (0.02 eV without RPBE)"}, "top_above_the_free_molecule_eV": {"rev-vdW-DF2": -1.31, "r²SCAN+rVV10": -1.64, "optB88-vdW": -1.25, "RPBE": 0.58, "range": "2.22 eV, 186% of their mean size (0.39 eV without RPBE)", "signs": "differ, but only by RPBE's"}, "reaction_energy_eV": {"rev-vdW-DF2": -1.02, "r²SCAN+rVV10": -1.15, "optB88-vdW": -0.99, "RPBE": -0.94, "range": "0.21 eV, 20% of their mean size (0.16 eV without RPBE)", "signs": "agree"}, "rates": {"about": "By transition-state theory, at kT/h over the highest in free energy of the top and the two sides, with no tunnelling, diffusion or count of equivalent paths. Where two fragments meet, a constant is per site, and is to be multiplied by both coverages. The adsorbate's atoms vibrate harmonically on a rigid slab, with imaginary modes and those under 50 cm⁻¹ raised to that, which understates the entropy of what is loosely bound.", "°C": [200, 300, 400], "forward": {"rev-vdW-DF2_zero_point_change_to_the_top_eV": -0.17, "rev-vdW-DF2_prefactor_over_the_top_at_300_°C_per_s": "6.6e+12", "log10_rate_constant_per_s": {"rev-vdW-DF2": [12.1, 12.3, 12.4], "r²SCAN+rVV10": [11.8, 12.0, 12.2], "optB88-vdW": [11.9, 12.1, 12.3], "RPBE": [11.6, 11.8, 12.0], "range": [0.5, 0.5, 0.4], "range_without_RPBE": [0.3, 0.3, 0.2]}}, "backward": {"rev-vdW-DF2_zero_point_change_to_the_top_eV": -0.02, "rev-vdW-DF2_prefactor_over_the_top_at_300_°C_per_s": "5.6e+12", "log10_rate_constant_per_s": {"rev-vdW-DF2": [-0.4, 1.9, 3.5], "r²SCAN+rVV10": [-2.0, 0.6, 2.4], "optB88-vdW": [-0.3, 2.0, 3.6], "RPBE": [-0.1, 2.2, 3.7], "range": [1.9, 1.6, 1.3], "range_without_RPBE": [1.7, 1.4, 1.2]}}, "from_the_gas": {"about": "Of an ideal gas that is trapped at every collision, and then either leaves or takes this step, on 15 sites a nm².", "collisions_per_site_and_s_at_10_Pa": [8100.0, 7300.0, 6800.0], "log10_chance_per_collision": {"rev-vdW-DF2": [0.0, 0.0, 0.0], "r²SCAN+rVV10": [0.0, 0.0, 0.0], "optB88-vdW": [0.0, 0.0, 0.0], "RPBE": [-11.9, -11.0, -10.3], "range": [11.9, 11.0, 10.3], "range_without_RPBE": [0.0, 0.0, 0.0]}}}, "in_rev-vdW-DF2": {"apart": {"Hacac*": "C to 1 Co (×3); O to 2 Al and 1 Co; O to 1 Al", "acac*": "C to 1 Co (×2); O to 1 Al and 1 Co (×2); C to 1 Al and 1 Co", "H*": "H to 2 Co"}, "along_the_path": {"before": {"eV_against_the_top_on_the_structures_mesh": -0.23, "parting_O14–H15_Å": 1.0, "bonded": "C to 1 Co (×3); O to 2 Al and 1 Co; O to 1 Al"}, "top": {"eV_against_the_top_on_the_structures_mesh": 0.0, "parting_O14–H15_Å": 1.25, "bonded": "C to 1 Co (×3); O to 2 Al and 1 Co; O to 1 Al; H to 1 Co"}, "after": {"eV_against_the_top_on_the_structures_mesh": -1.12, "parting_O14–H15_Å": 3.2, "bonded": "C to 1 Co (×3); O to 2 Al and 1 Co; O to 1 Al; H to 1 Al and 2 Co"}}, "at_the_top": {"bonds_to_the_slab_Å": {"C5–Co(s)": [1.98], "O6–Al(s)": [1.98, 2.05], "O6–Co(s)": [2.01], "C7–Co(s)": [2.05], "C9–Co(s)": [2.15], "O14–Al(s)": [1.96], "H15–Co(s)": [1.82]}, "own_bonds_Å": {"C1–C5": 1.5, "C5–O6": 1.42, "C5–C7": 1.49, "C7–C9": 1.43, "C9–C10": 1.51, "C9–O14": 1.42, "O14–H15": 1.25}, "bader_charge_e": -1.63, "bader_charges_e": {"C1": 0.03, "C5": 0.32, "O6": -1.32, "C7": -0.16, "C9": 0.28, "C10": 0.03, "O14": -1.15}, "work_function_eV": {"clean": 5.0, "with_it": 4.18}, "d_band_centre_of_the_bonded_atoms_when_clean_eV": -0.72, "largest_move_of_a_slab_atom_Å": 0.19, "wavenumbers_cm-1": "1230i 124 131 144 187 219 232 247 252 291 321 345 392 460 477 515 559 579 757 805 855 923 958 989 1008 1020 1072 1103 1124 1187 1231 1344 1352 1393 1412 1419 1428 1441 2906 2914 2956 2979 2985 3023 3031", "structure_Å": "C1 0.00 0.00 2.90; H2 -0.61 0.15 3.81; H3 0.55 0.93 2.68; H4 0.72 -0.81 3.10; C5 -0.89 -0.37 1.75; O6 -1.65 0.71 1.23; C7 -1.80 -1.54 1.86; H8 -2.72 -1.36 2.44; C9 -1.28 -2.87 1.92; C10 -1.88 -3.88 2.86; H11 -1.58 -4.91 2.63; H12 -1.53 -3.66 3.89; H13 -2.98 -3.83 2.83; O14 0.14 -2.94 1.89; H15 0.47 -4.01 1.32; Co(s) -0.42 -0.10 -0.15; Al(s) -3.02 0.02 -0.03; Al(s) -1.25 2.31 0.01; Co(s) -2.06 -2.35 -0.01; Al(s) 0.51 -2.36 0.05; Co(s) 1.14 -4.74 -0.22"}}, "notes": ["In RPBE the reactant lies above the free molecule at this structure, so that method's rates here mean little.", "No barrier was sought between the gas and its adsorbed state."], "run_times": ["a search for a fragment's poses with the learned potential PET-MAD (79 atoms): 883 s on 16 vCPUs (AMD EPYC).", "a search for a step's saddles with the learned potential PET-MAD (79 atoms): 926 s on 16 vCPUs (AMD EPYC).", "rev-vdW-DF2 search for a saddle and its ends in our DFT code, with the learned potential PET-MAD choosing the steps (79 atoms): 369 s on 16 vCPUs (AMD EPYC).", "rev-vdW-DF2 relaxation of a slab in our DFT code (64 atoms): 17 s on 16 vCPUs (AMD EPYC).", "rev-vdW-DF2 single point on a slab in our DFT code, with a search for lower electronic states, 3 runs (64 to 79 atoms): 11 to 753 s each on 16 vCPUs (AMD EPYC, Intel Xeon).", "r²SCAN+rVV10 single point on a slab in our DFT code, with a search for lower electronic states, 2 runs (64 to 79 atoms): 62 to 210 s each on 16 vCPUs (AMD EPYC, Intel Xeon).", "optB88-vdW single point on a slab in our DFT code, with a search for lower electronic states, 2 runs (64 to 79 atoms): 23 to 38 s each on 16 vCPUs (AMD EPYC).", "RPBE single point on a slab in our DFT code, with a search for lower electronic states, 2 runs (64 to 79 atoms): 15 to 25 s each on 16 vCPUs (AMD EPYC).", "searches for saddles and their ends with a learned potential, and not DFT (79 atoms): 15 s on one shared H100.", "rev-vdW-DF2 force constants of an adsorbate by finite differences in our DFT code, 3 runs (79 atoms): 315 to 706 s each on 16 vCPUs (AMD EPYC, Intel Xeon)."]}